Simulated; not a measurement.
{"formula": "Hf8Bi", "space_group": "I4/mmm", "property": "electric field gradients and quadrupole couplings", "method": {"name": "r²SCAN", "program": "dft", "known_error": "In our tests on 74 crystals, 83 quadrupole couplings of various elements lay typically 10% from the measured ones, and within 25% four times in five, though small ones can be far off."}, "notes": ["The gradients are for atoms at rest. Vzz is the tensor's principal value of largest size. A coupling is the size of eQVzz/h, for the isotope's tabulated quadrupole moment Q (Stone, IAEA, INDC(NDS)-0833, 2021, and for Bi arXiv:2503.19488). A site's number counts its element's sites in the structure's order. The gradients are calculated with harder PAW data than usual, which can change the gradients at elements other than Bi by about a tenth.", "Spin–orbit coupling is left out, which can move the gradients at and beside Hf and Bi. In our tests it moved some heavy elements' by next to nothing, and Bi's in Bi₂Se₃ by over half."], "caution": "Some of these results are doubtful; see the notes after them.", "values": {"sites": {"Hf1": {"Vzz_1e21_V_per_m2": -16.6, "asymmetry": 0.14, "isotope": "177Hf", "quadrupole_coupling_size_MHz": 1354, "highest_NQR_line_MHz": 290}, "Hf2": {"Vzz_1e21_V_per_m2": 13.7, "asymmetry": 0.57, "isotope": "177Hf", "quadrupole_coupling_size_MHz": 1118, "highest_NQR_line_MHz": 231}, "Bi": {"Vzz_1e21_V_per_m2": -12.8, "asymmetry": 0.0, "Vzz_axis": "along c", "isotope": "209Bi", "quadrupole_coupling_size_MHz": 131, "highest_NQR_line_MHz": 21.9}}}, "structure": {"cell": {"a": 9.806, "c": 4.231}, "sites": [["Hf", "8h", 0.3269, 0.3269, 0], ["Hf", "8i", 0.3389, 0, 0], ["Bi", "2a", 0, 0, 0]], "relaxed_in": "r²SCAN", "starting_structure": "a calculated one from the Alexandria database"}, "ground_state": {"method": "r²SCAN", "program": "dft", "energy_above_hull_meV_per_atom": 22, "magnetic_order": "none"}, "notes_on_the_results": {"notes": ["By Löwdin's projections, Bi's p orbital along the axis of Vzz holds 1.27 electrons, and the two across it 1.21 each on average. These counts move charge from anions to cations, so they compare only between sites with like neighbours, and to about 0.03 electron. In our tests an imbalance of under 0.2 electron followed the gradient poorly.", "At Hf1 and Hf2, a coarser mesh of k-points may change the gradient by up to a quarter, or by 0.04 × 10²¹ V/m² where it is small."]}, "run_times": {"this_property": ["r²SCAN single point with electric field gradients (9 atoms, 2,187 k-points, 800 eV cutoff): 59 s on 16 vCPUs (AMD EPYC).", "r²SCAN single point with electric field gradients (9 atoms, 1,029 k-points, 800 eV cutoff): 2.0 min on 4 vCPUs (AMD EPYC).", "r²SCAN single point (9 atoms, 648 k-points): 45 s on 4 vCPUs (AMD EPYC).", "Together these used 27 vCPU-minutes."]}}